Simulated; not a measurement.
{"series": "HfO2 with 2 Sc on cation sites and 1 anion vacancy, in a cell of 32 formula units, as a (001) film", "what_changes": "the strain", "about": "These values are gathered from the members' own records, and the series may have further members that aren't given here. A pair of members is compared in the methods that have both. The methods disagree on it if two put it in opposite orders, each by more than any stated margin, and it's otherwise too close to tell if one is within that margin. Signs are counted likewise. A percentage is null where the mean size is within the margin. Agreement between methods doesn't show that they're right.", "quantities": [{"quantity": "the monoclinic (P2₁/c) phase's energy over that of the polar phase in the film's named orientation, in meV per formula unit", "methods_and_checks": ["DFT, from structures that the learned potential PET-MAD proposed. Each semilocal functional has its own relaxations, and any other method is a single point on those of r²SCAN+rVV10. A film is a bulk cell, strained from its own composition's stress-free polar phase. This phase takes its lowest orientation on that plane in r²SCAN+rVV10, while the polar one that it's set against isn't turned. The other methods mostly keep that orientation, which needn't be their lowest. The nearest checks against measurements follow, for r²SCAN+rVV10. The tetragonal phase's energy over the monoclinic's at 0 K, against the heats of that change in hot HfO2 and ZrO2: 28% too high on 2 values (mark 30%); the change is 98% off. This missed our marks. Whether the dopants with which one lab found a high remanent polarisation (Y, La, Sr, Ba, Nd, Sm and Er) favour polar over monoclinic HfO2, at 6.25%, more than those with a low one (Al, Ga, In, Mg, Co and Ni): 42 of 42 pairs go the right way. This met our marks. The order within either group wasn't tested. Which way HfO2's phases move with more Y, Sr, Ba, Mg or Ce, against experiment: 5 of 6 go the right way. This met our marks. The wrong one is Mg's."], "members": [{"member": "-3%", "r²SCAN+rVV10": -35.4, "r²SCAN": -51.0, "PBEsol": -48.8, "LDA": -37.6, "HSE06": -55.1}, {"member": "-2%", "r²SCAN+rVV10": -34.4, "r²SCAN": -49.7, "PBEsol": -48.3, "LDA": -37.3, "HSE06": -54.0}, {"member": "-1%", "r²SCAN+rVV10": -35.7, "r²SCAN": -50.4, "PBEsol": -50.0, "LDA": -39.5, "HSE06": -55.1}, {"member": "0%", "r²SCAN+rVV10": -38.9, "r²SCAN": -52.8, "PBEsol": -53.3, "LDA": -43.6, "HSE06": -57.9}, {"member": "1%", "r²SCAN+rVV10": -43.2, "r²SCAN": -56.1, "PBEsol": -57.9, "LDA": -49.2, "HSE06": -61.7}, {"member": "2%", "r²SCAN+rVV10": -78.4, "r²SCAN": -94.5, "PBEsol": -92.1, "LDA": -82.7, "HSE06": -95.1}, {"member": "3%", "r²SCAN+rVV10": -112.5, "r²SCAN": -125.4, "PBEsol": -124.7, "LDA": -118.7, "HSE06": -126.3}], "agreement": {"margin": 2.0, "all methods": {"on_each_member's_sign": {"agree": 7, "disagree": 0}, "on_each_pair's_order": {"agree": 17, "disagree": 0, "too_close_to_tell": 4}}, "r²SCAN against r²SCAN+rVV10": {"on_each_member's_sign": {"agree": 7, "disagree": 0}, "on_each_pair's_order": {"agree": 17, "disagree": 0, "too_close_to_tell": 4}, "mean_difference": -14.5, "mean_absolute_difference_as_percent_of_the_mean_size": 26.8, "mean_absolute_difference_in_changes_between_members_as_percent_of_their_mean_size": 5.0}, "PBEsol against r²SCAN+rVV10": {"on_each_member's_sign": {"agree": 7, "disagree": 0}, "on_each_pair's_order": {"agree": 18, "disagree": 0, "too_close_to_tell": 3}, "mean_difference": -13.8, "mean_absolute_difference_as_percent_of_the_mean_size": 25.5, "mean_absolute_difference_in_changes_between_members_as_percent_of_their_mean_size": 3.1}, "LDA against r²SCAN+rVV10": {"on_each_member's_sign": {"agree": 7, "disagree": 0}, "on_each_pair's_order": {"agree": 18, "disagree": 0, "too_close_to_tell": 3}, "mean_difference": -4.3, "mean_absolute_difference_as_percent_of_the_mean_size": 8.0, "mean_absolute_difference_in_changes_between_members_as_percent_of_their_mean_size": 5.8}, "HSE06 against r²SCAN+rVV10": {"on_each_member's_sign": {"agree": 7, "disagree": 0}, "on_each_pair's_order": {"agree": 18, "disagree": 0, "too_close_to_tell": 3}, "mean_difference": -18.1, "mean_absolute_difference_as_percent_of_the_mean_size": 33.5, "mean_absolute_difference_in_changes_between_members_as_percent_of_their_mean_size": 7.4}}}, {"quantity": "the tetragonal (P4₂/nmc) phase's energy over that of the polar phase in the film's named orientation, in meV per formula unit", "methods_and_checks": ["DFT, from structures that the learned potential PET-MAD proposed. Each semilocal functional has its own relaxations, and any other method is a single point on those of r²SCAN+rVV10. A film is a bulk cell, strained from its own composition's stress-free polar phase. This phase takes its lowest orientation on that plane in r²SCAN+rVV10, while the polar one that it's set against isn't turned. The other methods mostly keep that orientation, which needn't be their lowest. The nearest checks against measurements follow, for r²SCAN+rVV10. The tetragonal phase's energy over the monoclinic's at 0 K, against the heats of that change in hot HfO2 and ZrO2: 28% too high on 2 values (mark 30%); the change is 98% off. This missed our marks. Whether the dopants with which one lab found a high remanent polarisation (Y, La, Sr, Ba, Nd, Sm and Er) favour polar over monoclinic HfO2, at 6.25%, more than those with a low one (Al, Ga, In, Mg, Co and Ni): 42 of 42 pairs go the right way. This met our marks. The order within either group wasn't tested. Which way HfO2's phases move with more Y, Sr, Ba, Mg or Ce, against experiment: 5 of 6 go the right way. This met our marks. The wrong one is Mg's."], "members": [{"member": "-3%", "note": "Its own record lists a doubt. Of the Hf and Zr that could have eight bonds in the tetragonal cell, fewer keep them in r²SCAN (57%) than in r²SCAN+rVV10 (100%). So that cell has distorted there, and part of the difference between the functionals is one of structure.", "r²SCAN+rVV10": 24.2, "PBEsol": 21.8, "LDA": 10.3, "HSE06": 14.5}, {"member": "-2%", "r²SCAN+rVV10": 51.0, "r²SCAN": 56.8, "PBEsol": 47.0, "LDA": 34.2, "HSE06": 45.5}, {"member": "-1%", "r²SCAN+rVV10": 58.2, "r²SCAN": 62.3, "PBEsol": 54.7, "LDA": 45.2, "HSE06": 54.4}, {"member": "0%", "note": "Its own record lists a doubt. The cell that is listed as tetragonal is so only on average. It has distorted with the cell's own period, and only 53% of the Hf and Zr that could have eight bonds keep them. An undistorted tetragonal phase would lie higher.", "r²SCAN+rVV10": 56.8, "r²SCAN": 55.8, "PBEsol": 50.5, "LDA": 48.7, "HSE06": 50.2}, {"member": "1%", "note": "No value, as the tetragonal phase relaxed to a structure nearer to the polar phase."}, {"member": "2%", "note": "No value, as the tetragonal phase relaxed to a structure nearer to the polar phase."}, {"member": "3%", "note": "No value, as the tetragonal phase relaxed to a structure nearer to the polar phase."}]}, {"quantity": "the best-oriented polar phase's energy over that of the polar phase in the film's named orientation, in meV per formula unit", "methods_and_checks": ["DFT, from structures that the learned potential PET-MAD proposed. Each semilocal functional has its own relaxations, and any other method is a single point on those of r²SCAN+rVV10. A film is a bulk cell, strained from its own composition's stress-free polar phase. This phase takes its lowest orientation on that plane in r²SCAN+rVV10, while the polar one that it's set against isn't turned. The other methods mostly keep that orientation, which needn't be their lowest. The nearest checks against measurements follow, for r²SCAN+rVV10. The tetragonal phase's energy over the monoclinic's at 0 K, against the heats of that change in hot HfO2 and ZrO2: 28% too high on 2 values (mark 30%); the change is 98% off. This missed our marks. Whether the dopants with which one lab found a high remanent polarisation (Y, La, Sr, Ba, Nd, Sm and Er) favour polar over monoclinic HfO2, at 6.25%, more than those with a low one (Al, Ga, In, Mg, Co and Ni): 42 of 42 pairs go the right way. This met our marks. The order within either group wasn't tested. Which way HfO2's phases move with more Y, Sr, Ba, Mg or Ce, against experiment: 5 of 6 go the right way. This met our marks. The wrong one is Mg's."], "members": [{"member": "-3%", "r²SCAN+rVV10": -64.5, "r²SCAN": -62.5, "PBEsol": -61.2, "LDA": -64.2, "HSE06": -72.5}, {"member": "-2%", "r²SCAN+rVV10": -25.8, "r²SCAN": -24.8, "PBEsol": -24.7, "LDA": -26.0, "HSE06": -34.8}, {"member": "-1%", "r²SCAN+rVV10": 0.0, "r²SCAN": 0.0, "PBEsol": 0.0, "LDA": 0.0, "HSE06": 0.0}, {"member": "0%", "r²SCAN+rVV10": 0.0, "r²SCAN": 0.0, "PBEsol": 0.0, "LDA": 0.0, "HSE06": 0.0}, {"member": "1%", "r²SCAN+rVV10": -6.0, "r²SCAN": -5.8, "PBEsol": -5.4, "LDA": -5.4, "HSE06": -3.1}, {"member": "2%", "r²SCAN+rVV10": -15.7, "r²SCAN": -15.5, "PBEsol": -14.1, "LDA": -14.1, "HSE06": -12.0}, {"member": "3%", "r²SCAN+rVV10": -26.9, "r²SCAN": -26.6, "PBEsol": -24.2, "LDA": -24.5, "HSE06": -22.9}], "agreement": {"margin": 2.0, "all methods": {"on_each_member's_sign": {"agree": 5, "disagree": 0, "too_close_to_tell": 2}, "on_each_pair's_order": {"agree": 19, "disagree": 0, "too_close_to_tell": 2}}, "r²SCAN against r²SCAN+rVV10": {"on_each_member's_sign": {"agree": 5, "disagree": 0, "too_close_to_tell": 2}, "on_each_pair's_order": {"agree": 19, "disagree": 0, "too_close_to_tell": 2}, "mean_difference": 0.529, "mean_absolute_difference_as_percent_of_the_mean_size": 2.7, "mean_absolute_difference_in_changes_between_members_as_percent_of_their_mean_size": 3.0}, "PBEsol against r²SCAN+rVV10": {"on_each_member's_sign": {"agree": 5, "disagree": 0, "too_close_to_tell": 2}, "on_each_pair's_order": {"agree": 19, "disagree": 0, "too_close_to_tell": 2}, "mean_difference": 1.33, "mean_absolute_difference_as_percent_of_the_mean_size": 6.7, "mean_absolute_difference_in_changes_between_members_as_percent_of_their_mean_size": 6.1}, "LDA against r²SCAN+rVV10": {"on_each_member's_sign": {"agree": 5, "disagree": 0, "too_close_to_tell": 2}, "on_each_pair's_order": {"agree": 19, "disagree": 0, "too_close_to_tell": 2}, "mean_difference": 0.671, "mean_absolute_difference_as_percent_of_the_mean_size": 3.7, "mean_absolute_difference_in_changes_between_members_as_percent_of_their_mean_size": 4.3}, "HSE06 against r²SCAN+rVV10": {"on_each_member's_sign": {"agree": 5, "disagree": 0, "too_close_to_tell": 2}, "on_each_pair's_order": {"agree": 19, "disagree": 0, "too_close_to_tell": 2}, "mean_difference": -0.914, "mean_absolute_difference_as_percent_of_the_mean_size": 19.9, "mean_absolute_difference_in_changes_between_members_as_percent_of_their_mean_size": 24.4}}}, {"quantity": "the polar phase's gap, in eV", "methods_and_checks": ["DFT, from structures that the learned potential PET-MAD proposed. Each semilocal functional has its own relaxations, and any other method is a single point on those of r²SCAN+rVV10. A film is a bulk cell, strained from its own composition's stress-free polar phase. The gap counts a defect's level. The nearest checks against measurements follow. The HSE06 gap, against a film of Hf0.5Zr0.5O2: 6% too high on 1 value (mark 10%). This met our marks."], "members": [{"member": "-3%", "r²SCAN+rVV10": 3.82, "r²SCAN": 3.91, "PBEsol": 3.43, "LDA": 3.37, "HSE06": 4.98}, {"member": "-2%", "r²SCAN+rVV10": 3.86, "r²SCAN": 3.95, "PBEsol": 3.47, "LDA": 3.41, "HSE06": 5.02}, {"member": "-1%", "r²SCAN+rVV10": 3.88, "r²SCAN": 3.98, "PBEsol": 3.51, "LDA": 3.45, "HSE06": 5.05}, {"member": "0%", "r²SCAN+rVV10": 3.89, "r²SCAN": 3.99, "PBEsol": 3.52, "LDA": 3.46, "HSE06": 5.06}, {"member": "1%", "r²SCAN+rVV10": 3.9, "r²SCAN": 3.99, "PBEsol": 3.53, "LDA": 3.47, "HSE06": 5.06}, {"member": "2%", "r²SCAN+rVV10": 3.9, "r²SCAN": 4.01, "PBEsol": 3.54, "LDA": 3.47, "HSE06": 5.07}, {"member": "3%", "r²SCAN+rVV10": 3.93, "r²SCAN": 4.07, "PBEsol": 3.58, "LDA": 3.48, "HSE06": 5.1}], "agreement": {"margin": 0.03, "all methods": {"on_each_member's_sign": {"agree": 7, "disagree": 0}, "on_each_pair's_order": {"agree": 9, "disagree": 0, "too_close_to_tell": 12}}, "r²SCAN against r²SCAN+rVV10": {"on_each_member's_sign": {"agree": 7, "disagree": 0}, "on_each_pair's_order": {"agree": 11, "disagree": 0, "too_close_to_tell": 10}, "mean_difference": 0.103, "mean_absolute_difference_as_percent_of_the_mean_size": 2.6, "mean_absolute_difference_in_changes_between_members_as_percent_of_their_mean_size": 46.5}, "PBEsol against r²SCAN+rVV10": {"on_each_member's_sign": {"agree": 7, "disagree": 0}, "on_each_pair's_order": {"agree": 11, "disagree": 0, "too_close_to_tell": 10}, "mean_difference": -0.371, "mean_absolute_difference_as_percent_of_the_mean_size": 9.6, "mean_absolute_difference_in_changes_between_members_as_percent_of_their_mean_size": 41.9}, "LDA against r²SCAN+rVV10": {"on_each_member's_sign": {"agree": 7, "disagree": 0}, "on_each_pair's_order": {"agree": 9, "disagree": 0, "too_close_to_tell": 12}, "mean_difference": -0.439, "mean_absolute_difference_as_percent_of_the_mean_size": 11.3, "mean_absolute_difference_in_changes_between_members_as_percent_of_their_mean_size": 27.9}, "HSE06 against r²SCAN+rVV10": {"on_each_member's_sign": {"agree": 7, "disagree": 0}, "on_each_pair's_order": {"agree": 11, "disagree": 0, "too_close_to_tell": 10}, "mean_difference": 1.17, "mean_absolute_difference_as_percent_of_the_mean_size": 30.0, "mean_absolute_difference_in_changes_between_members_as_percent_of_their_mean_size": 14.0}}}, {"quantity": "the barrier to uniform reversal by the tetragonal structure, in meV per formula unit", "methods_and_checks": ["DFT, from structures that the learned potential PET-MAD proposed. Each semilocal functional has its own relaxations, and any other method is a single point on those of r²SCAN+rVV10. A film is a bulk cell, strained from its own composition's stress-free polar phase. A barrier is its top over the starting state, so it leaves out the larger climb from any lower structure on the way. Barriers have no measured values. The nearest checks against measurements follow, for r²SCAN+rVV10. The steepest slope of a uniform reversal's energy against its polarisation, on the route where it's least, against the coercive fields along c of (111) HfO2 films with Ce, Y or Zr: 7.7 times as large on 5 values (mark 50%). This missed our marks. Films switch by nuclei and moving walls."], "members": [{"member": "-3%", "note": "Its own record lists a doubt. In LDA the band by the tetragonal structure settled on another way than in r²SCAN+rVV10, so its top (85.3 meV per formula unit) isn't counted as this route's barrier.", "r²SCAN+rVV10": 68.1, "r²SCAN": 69.2, "PBEsol": 62.1, "HSE06": 60.3}, {"member": "-2%", "r²SCAN+rVV10": 67.3, "r²SCAN": 68.4, "PBEsol": 62.0, "LDA": 57.7, "HSE06": 60.6}, {"member": "-1%", "note": "Its own record lists a doubt. In r²SCAN the band by the tetragonal structure settled on another way than in r²SCAN+rVV10, so its top (75.6 meV per formula unit) isn't counted as this route's barrier.", "r²SCAN+rVV10": 67.8, "PBEsol": 63.3, "LDA": 60.0, "HSE06": 62.4}, {"member": "0%", "r²SCAN+rVV10": 70.4, "r²SCAN": 70.8, "PBEsol": 66.4, "LDA": 64.4, "HSE06": 66.5}, {"member": "1%", "note": "Its own record lists a doubt. In r²SCAN the band by the tetragonal structure settled on another way than in r²SCAN+rVV10, so its top (63.1 meV per formula unit) isn't counted as this route's barrier.", "r²SCAN+rVV10": 67.3, "PBEsol": 63.5, "LDA": 66.3, "HSE06": 62.1}, {"member": "2%", "note": "Its own record lists a doubt. In r²SCAN the band by the tetragonal structure falls into another phase, and has its top between two forms of that, so its top (52.3 meV per formula unit) isn't counted as this route's barrier. In PBEsol the band by the tetragonal structure falls into another phase, and has its top between two forms of that, so its top (51.1 meV per formula unit) isn't counted as this route's barrier.", "r²SCAN+rVV10": 57.3, "LDA": 57.1, "HSE06": 52.6}, {"member": "3%", "note": "No value, for a reason that its own record gives."}], "agreement": {"margin": 2.0, "all methods": {"on_each_member's_sign": {"agree": 6, "disagree": 0}, "on_each_pair's_order": {"agree": 6, "disagree": 0, "too_close_to_tell": 9}}, "HSE06 against r²SCAN+rVV10": {"on_each_member's_sign": {"agree": 6, "disagree": 0}, "on_each_pair's_order": {"agree": 9, "disagree": 0, "too_close_to_tell": 6}, "mean_difference": -5.62, "mean_absolute_difference_as_percent_of_the_mean_size": 8.5, "mean_absolute_difference_in_changes_between_members_as_percent_of_their_mean_size": 37.6}, "PBEsol against r²SCAN+rVV10": {"on_each_member's_sign": {"agree": 5, "disagree": 0}, "on_each_pair's_order": {"agree": 4, "disagree": 0, "too_close_to_tell": 6}, "mean_difference": -4.72, "mean_absolute_difference_as_percent_of_the_mean_size": 6.9, "mean_absolute_difference_in_changes_between_members_as_percent_of_their_mean_size": null}, "LDA against r²SCAN+rVV10": {"on_each_member's_sign": {"agree": 5, "disagree": 0}, "on_each_pair's_order": {"agree": 5, "disagree": 0, "too_close_to_tell": 5}, "mean_difference": -4.92, "mean_absolute_difference_as_percent_of_the_mean_size": 7.5, "mean_absolute_difference_in_changes_between_members_as_percent_of_their_mean_size": 95.9}, "r²SCAN against r²SCAN+rVV10": {"on_each_member's_sign": {"agree": 3, "disagree": 0}, "on_each_pair's_order": {"agree": 1, "disagree": 0, "too_close_to_tell": 2}, "mean_difference": 0.867, "mean_absolute_difference_as_percent_of_the_mean_size": 1.3, "mean_absolute_difference_in_changes_between_members_as_percent_of_their_mean_size": 22.6}}}, {"quantity": "the barrier to uniform reversal across the cation planes, in meV per formula unit", "methods_and_checks": ["DFT, from structures that the learned potential PET-MAD proposed. Each semilocal functional has its own relaxations, and any other method is a single point on those of r²SCAN+rVV10. A film is a bulk cell, strained from its own composition's stress-free polar phase. A barrier is its top over the starting state, so it leaves out the larger climb from any lower structure on the way. Barriers have no measured values. The nearest checks against measurements follow, for r²SCAN+rVV10. The steepest slope of a uniform reversal's energy against its polarisation, on the route where it's least, against the coercive fields along c of (111) HfO2 films with Ce, Y or Zr: 7.7 times as large on 5 values (mark 50%). This missed our marks. Films switch by nuclei and moving walls."], "members": [{"member": "-3%", "r²SCAN+rVV10": 124.9, "r²SCAN": 132.8, "PBEsol": 121.6, "LDA": 121.6, "HSE06": 138.9}, {"member": "-2%", "r²SCAN+rVV10": 146.1, "r²SCAN": 155.9, "PBEsol": 142.6, "LDA": 141.3, "HSE06": 164.1}, {"member": "-1%", "r²SCAN+rVV10": 163.5, "r²SCAN": 174.0, "PBEsol": 160.2, "LDA": 156.5, "HSE06": 185.9}, {"member": "0%", "r²SCAN+rVV10": 168.4, "r²SCAN": 179.5, "PBEsol": 167.8, "LDA": 164.8, "HSE06": 194.9}, {"member": "1%", "r²SCAN+rVV10": 168.3, "r²SCAN": 182.1, "PBEsol": 167.6, "LDA": 162.3, "HSE06": 198.2}, {"member": "2%", "r²SCAN+rVV10": 168.4, "r²SCAN": 185.5, "PBEsol": 167.3, "LDA": 157.6, "HSE06": 201.7}, {"member": "3%", "r²SCAN+rVV10": 171.4, "r²SCAN": 193.1, "PBEsol": 169.7, "LDA": 154.5, "HSE06": 208.2}], "agreement": {"margin": 2.0, "all methods": {"on_each_member's_sign": {"agree": 7, "disagree": 0}, "on_each_pair's_order": {"agree": 13, "disagree": 6, "too_close_to_tell": 2}}, "r²SCAN against r²SCAN+rVV10": {"on_each_member's_sign": {"agree": 7, "disagree": 0}, "on_each_pair's_order": {"agree": 18, "disagree": 0, "too_close_to_tell": 3}, "mean_difference": 13.1, "mean_absolute_difference_as_percent_of_the_mean_size": 8.3, "mean_absolute_difference_in_changes_between_members_as_percent_of_their_mean_size": 31.4}, "PBEsol against r²SCAN+rVV10": {"on_each_member's_sign": {"agree": 7, "disagree": 0}, "on_each_pair's_order": {"agree": 17, "disagree": 0, "too_close_to_tell": 4}, "mean_difference": -2.03, "mean_absolute_difference_as_percent_of_the_mean_size": 1.3, "mean_absolute_difference_in_changes_between_members_as_percent_of_their_mean_size": 8.5}, "LDA against r²SCAN+rVV10": {"on_each_member's_sign": {"agree": 7, "disagree": 0}, "on_each_pair's_order": {"agree": 13, "disagree": 3, "too_close_to_tell": 5}, "mean_difference": -7.49, "mean_absolute_difference_as_percent_of_the_mean_size": 4.7, "mean_absolute_difference_in_changes_between_members_as_percent_of_their_mean_size": 30.4}, "HSE06 against r²SCAN+rVV10": {"on_each_member's_sign": {"agree": 7, "disagree": 0}, "on_each_pair's_order": {"agree": 18, "disagree": 0, "too_close_to_tell": 3}, "mean_difference": 25.8, "mean_absolute_difference_as_percent_of_the_mean_size": 16.3, "mean_absolute_difference_in_changes_between_members_as_percent_of_their_mean_size": 56.3}}}, {"quantity": "the barrier on the lowest free path found, in meV per formula unit", "methods_and_checks": ["DFT, from structures that the learned potential PET-MAD proposed. Each semilocal functional has its own relaxations, and any other method is a single point on those of r²SCAN+rVV10. A film is a bulk cell, strained from its own composition's stress-free polar phase. A barrier is its top over the starting state, so it leaves out the larger climb from any lower structure on the way. On a free path the rows of atoms needn't reverse in step, so its barrier depends on the cell's size. The main method is r²SCAN+rVV10. The other methods have only the saddle that is highest in the main one. Barriers have no measured values. The nearest checks against measurements follow, for r²SCAN+rVV10. The steepest slope of a uniform reversal's energy against its polarisation, on the route where it's least, against the coercive fields along c of (111) HfO2 films with Ce, Y or Zr: 7.7 times as large on 5 values (mark 50%). This missed our marks. Films switch by nuclei and moving walls."], "members": [{"member": "-3%", "note": "Its own record lists a doubt. In PET-MAD the free path passes through a structure 55 meV per formula unit below both polar states. The barrier that is given counts from the start, and the climb out of that structure is larger.", "r²SCAN+rVV10": 26.3, "r²SCAN": 25.4, "PBEsol": 24.2, "LDA": 27.6, "HSE06": 27.4}, {"member": "-2%", "note": "Its own record lists a doubt. In PET-MAD the free path passes through a structure 52 meV per formula unit below both polar states. The barrier that is given counts from the start, and the climb out of that structure is larger.", "r²SCAN+rVV10": 29.7, "r²SCAN": 28.8, "PBEsol": 27.3, "LDA": 30.6, "HSE06": 30.8}, {"member": "-1%", "note": "Its own record lists a doubt. In PET-MAD the free path passes through a structure 52 meV per formula unit below both polar states. The barrier that is given counts from the start, and the climb out of that structure is larger.", "r²SCAN+rVV10": 31.8, "r²SCAN": 31.1, "PBEsol": 29.1, "LDA": 32.1, "HSE06": 33.0}, {"member": "0%", "note": "Its own record lists a doubt. In PET-MAD the free path passes through a structure 52 meV per formula unit below both polar states. The barrier that is given counts from the start, and the climb out of that structure is larger.", "r²SCAN+rVV10": 33.2, "r²SCAN": 32.6, "PBEsol": 30.2, "LDA": 32.7, "HSE06": 34.4}, {"member": "1%", "note": "Its own record lists a doubt. In PET-MAD the free path passes through a structure 57 meV per formula unit below both polar states. The barrier that is given counts from the start, and the climb out of that structure is larger.", "r²SCAN+rVV10": 34.2, "r²SCAN": 34.1, "PBEsol": 31.0, "LDA": 32.9}, {"member": "2%", "note": "Its own record lists a doubt. In PET-MAD the free path passes through a structure 86 meV per formula unit below both polar states. The barrier that is given counts from the start, and the climb out of that structure is larger. On the free path HSE06 has only a point at the r²SCAN+rVV10 top, and is much lower there. Its own top may lie elsewhere on that path and be higher.", "r²SCAN+rVV10": 15.3, "r²SCAN": 8.9, "PBEsol": 12.7, "LDA": 20.1, "HSE06": 9.0}, {"member": "3%", "note": "Its rows are in step at its top. Not every route had a reversed state to search towards. Its own record lists a doubt. In PET-MAD the free path passes through a structure 120 meV per formula unit below both polar states. The barrier that is given counts from the start, and the climb out of that structure is larger. On the free path HSE06 has only a point at the r²SCAN+rVV10 top, and is much lower there. Its own top may lie elsewhere on that path and be higher.", "r²SCAN+rVV10": 12.1, "r²SCAN": 8.4, "PBEsol": 10.4, "LDA": 16.6, "HSE06": 6.9}]}, {"quantity": "the polarisation that reverses by the tetragonal structure, in μC/cm²", "methods_and_checks": ["DFT, from structures that the learned potential PET-MAD proposed. Each semilocal functional has its own relaxations, and any other method is a single point on those of r²SCAN+rVV10. A film is a bulk cell, strained from its own composition's stress-free polar phase. The nearest checks against measurements follow, for r²SCAN+rVV10. The polarisation by the tetragonal route, against spontaneous ones inferred from Y-doped HfO2 films: 12% off on 3 values (mark 20%). This met our marks. That polarisation, against √3 times the remanent one of (111) HfO2 films with Ce, Y or Zr: 2.1 times as large on 5 values (mark 20%); the changes are 46% off; 2 of 2 go the right way. This missed our marks. A remanent value counts only the part of a film that is polar and switches."], "members": [{"member": "-3%", "r²SCAN+rVV10": 59.0, "r²SCAN": 57.7, "PBEsol": 59.2, "LDA": 60.5}, {"member": "-2%", "r²SCAN+rVV10": 56.1, "r²SCAN": 54.7, "PBEsol": 56.3, "LDA": 57.9}, {"member": "-1%", "r²SCAN+rVV10": 53.2, "r²SCAN": 51.7, "PBEsol": 53.5, "LDA": 55.4}, {"member": "0%", "r²SCAN+rVV10": 50.3, "r²SCAN": 48.7, "PBEsol": 50.8, "LDA": 53.0}, {"member": "1%", "r²SCAN+rVV10": 47.1, "r²SCAN": 45.2, "PBEsol": 47.7, "LDA": 50.3}, {"member": "2%", "r²SCAN+rVV10": 43.4, "r²SCAN": 41.1, "PBEsol": 44.1, "LDA": 47.5}, {"member": "3%", "r²SCAN+rVV10": 38.8, "r²SCAN": 35.2, "PBEsol": 39.4, "LDA": 43.9}], "agreement": {"margin": 0.3, "all methods": {"on_each_member's_sign": {"agree": 7, "disagree": 0}, "on_each_pair's_order": {"agree": 21, "disagree": 0}}, "r²SCAN against r²SCAN+rVV10": {"on_each_member's_sign": {"agree": 7, "disagree": 0}, "on_each_pair's_order": {"agree": 21, "disagree": 0}, "mean_difference": -1.94, "mean_absolute_difference_as_percent_of_the_mean_size": 3.9, "mean_absolute_difference_in_changes_between_members_as_percent_of_their_mean_size": 9.9}, "PBEsol against r²SCAN+rVV10": {"on_each_member's_sign": {"agree": 7, "disagree": 0}, "on_each_pair's_order": {"agree": 21, "disagree": 0}, "mean_difference": 0.443, "mean_absolute_difference_as_percent_of_the_mean_size": 0.9, "mean_absolute_difference_in_changes_between_members_as_percent_of_their_mean_size": 2.8}, "LDA against r²SCAN+rVV10": {"on_each_member's_sign": {"agree": 7, "disagree": 0}, "on_each_pair's_order": {"agree": 21, "disagree": 0}, "mean_difference": 2.94, "mean_absolute_difference_as_percent_of_the_mean_size": 5.9, "mean_absolute_difference_in_changes_between_members_as_percent_of_their_mean_size": 17.8}}}, {"quantity": "the polarisation that reverses across the cation planes, in μC/cm²", "methods_and_checks": ["DFT, from structures that the learned potential PET-MAD proposed. Each semilocal functional has its own relaxations, and any other method is a single point on those of r²SCAN+rVV10. A film is a bulk cell, strained from its own composition's stress-free polar phase. The nearest checks against measurements follow, for r²SCAN+rVV10. The polarisation by the tetragonal route, against spontaneous ones inferred from Y-doped HfO2 films: 12% off on 3 values (mark 20%). This met our marks. That polarisation, against √3 times the remanent one of (111) HfO2 films with Ce, Y or Zr: 2.1 times as large on 5 values (mark 20%); the changes are 46% off; 2 of 2 go the right way. This missed our marks. A remanent value counts only the part of a film that is polar and switches."], "members": [{"member": "-3%", "r²SCAN+rVV10": 66.2, "r²SCAN": 66.9, "PBEsol": 66.2, "LDA": 67.1}, {"member": "-2%", "r²SCAN+rVV10": 66.6, "r²SCAN": 67.4, "PBEsol": 66.5, "LDA": 67.0}, {"member": "-1%", "r²SCAN+rVV10": 67.0, "r²SCAN": 67.9, "PBEsol": 66.8, "LDA": 67.0}, {"member": "0%", "r²SCAN+rVV10": 67.5, "r²SCAN": 68.6, "PBEsol": 67.2, "LDA": 67.0}, {"member": "1%", "r²SCAN+rVV10": 68.4, "r²SCAN": 69.7, "PBEsol": 67.9, "LDA": 67.2}, {"member": "2%", "r²SCAN+rVV10": 69.9, "r²SCAN": 71.7, "PBEsol": 69.4, "LDA": 67.8}, {"member": "3%", "r²SCAN+rVV10": 72.3, "r²SCAN": 75.6, "PBEsol": 71.9, "LDA": 69.4}], "agreement": {"margin": 0.3, "all methods": {"on_each_member's_sign": {"agree": 7, "disagree": 0}, "on_each_pair's_order": {"agree": 11, "disagree": 0, "too_close_to_tell": 10}}, "r²SCAN against r²SCAN+rVV10": {"on_each_member's_sign": {"agree": 7, "disagree": 0}, "on_each_pair's_order": {"agree": 21, "disagree": 0}, "mean_difference": 1.41, "mean_absolute_difference_as_percent_of_the_mean_size": 2.1, "mean_absolute_difference_in_changes_between_members_as_percent_of_their_mean_size": 38.8}, "PBEsol against r²SCAN+rVV10": {"on_each_member's_sign": {"agree": 7, "disagree": 0}, "on_each_pair's_order": {"agree": 19, "disagree": 0, "too_close_to_tell": 2}, "mean_difference": -0.286, "mean_absolute_difference_as_percent_of_the_mean_size": 0.4, "mean_absolute_difference_in_changes_between_members_as_percent_of_their_mean_size": 9.5}, "LDA against r²SCAN+rVV10": {"on_each_member's_sign": {"agree": 7, "disagree": 0}, "on_each_pair's_order": {"agree": 11, "disagree": 0, "too_close_to_tell": 10}, "mean_difference": -0.771, "mean_absolute_difference_as_percent_of_the_mean_size": 1.7, "mean_absolute_difference_in_changes_between_members_as_percent_of_their_mean_size": 66.9}}}]}